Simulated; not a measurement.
{"formula": "LaAsO3", "space_group": "P2_1/c", "property": "lattice thermal conductivity", "of": {"temperature_K": 600}, "method": {"name": "the phonons' Boltzmann equation with three-phonon, four-phonon and isotope scattering, and wave-like tunnelling between branches, on forces from r²SCAN", "program": "The DFT code, phono3py 4.13 and FourPhonon 1.3, with our own scripts for the force constants", "known_error": "In our test of r²SCAN near 300 K on 7 crystals with such strongly damped phonons, it was typically a factor of 1.4 from the measured value, and mostly too low."}, "notes": ["The crystal is taken as perfectly ordered, and any mixing of its elements on one kind of site, as in a solid solution, would usually lower the conductivity, and greatly if their masses differ widely.", "The conductivity is a mean over directions, for the perfect lattice as it is at 0 K, whether or not that survives to this temperature.", "The force constants were fitted to the forces in 70 randomly displaced supercells, with Born charges found by perturbation theory with r²SCAN.", "The strongest bonds set the cubic forces' share, which says little of a loosely held atom.", "The carriers' medians are weighted by the heat that each mode carries, and that of the free path needn't be the product of the other two. These medians follow whichever modes still carry the heat, so more scattering can raise them.", "Branches are counted from the lowest at each wavevector.", "The phonons' mesh has 441 wavevectors, and a listed mode's share of the heat is that of all its equivalent wavevectors together. The modes nearest Γ also stand for the longer waves that the mesh misses, so their shares, and those of the lowest frequencies, depend on the mesh.", "Tunnelling between branches is in the conductivity, and is left out of the shares of the heat and of the medians.", "An element's sites are numbered in the order in which the structure lists them.", "Wavevectors q are in the reciprocal axes of the conventional cell.", "The remaining notes are on the crystal's structure and ground state.", "The gap in r²SCAN is typically 20 to 30% too narrow, by our tests."], "caution": "Some of these results are doubtful; see the notes after them.", "structure": {"cell": {"a": 6.48, "b": 7.035, "c": 8.512, "beta": 128.62}, "sites": [["La", "4e", 0.1473, 0.1443, 0.3708], ["As", "4e", 0.3687, 0.6701, 0.6146], ["O", "4e", 0.086, 0.6762, 0.9774], ["O", "4e", 0.2104, 0.0192, 0.9439], ["O", "4e", 0.3728, 0.6039, 0.816]], "relaxed_in": "r²SCAN", "starting_structure": "a calculated one from the Alexandria database"}, "values": {"conductivity_W_per_m_K": 2.0, "conductivity_by_axis_W_per_m_K": {"a": 1.4, "b": 2.1, "c": 2.3}, "principal_conductivities_W_per_m_K": [1.3, 2.1, 2.5], "isotopically_pure_conductivity_W_per_m_K": 2.0, "conductivity_in_100_nm_grains_W_per_m_K": 1.7, "conductivity_by_axis_within_one_100_nm_grain_W_per_m_K": {"a": 1.2, "b": 1.9, "c": 1.9}, "frequency_below_which_heat_is_carried_in_100_nm_grains_cm-1": {"50%": 55, "90%": 245}, "percent_of_heat_by_the_lowest_three_branches_in_100_nm_grains": 66, "lattice_thermal_diffusivity_mm2_per_s": 0.77, "isochoric_heat_capacity_MJ_per_m3_K": 2.56, "heat_carriers": {"median_free_path_nm": 14, "median_speed_km_per_s": 2.6, "median_lifetime_ps": 4.8, "percent_of_heat_capacity_that_carries_half_the_heat": 0.71}, "frequency_below_which_heat_is_carried_cm-1": {"50%": 48, "90%": 186}, "percent_of_heat_by_frequency_cm-1": {"0 to 50": 52, "50 to 100": 28, "100 to 150": 7, "150 to 200": 3, "200 to 250": 2, "250 to 300": 1, "300 to 350": 0, "350 to 400": 1, "400 to 450": 1, "over 450": 4}, "percent_of_heat_by_branch": {"1": 25, "2": 25, "3": 23, "4": 4, "5": 2, "6": 1, "7 to 60": 20}, "modes_that_carry_the_most_heat": [{"branch": 1, "at": "q = (1/9, 0, −1/7)", "equivalent_wavevectors": 2, "frequency_cm-1": 15, "speed_km_per_s": 3.1, "lifetime_ps": 51, "percent_of_heat": 3.1}, {"branch": 3, "at": "q = (0, 1/7, 0)", "equivalent_wavevectors": 2, "frequency_cm-1": 40, "speed_km_per_s": 5.7, "lifetime_ps": 9.9, "percent_of_heat": 2.5}, {"branch": 3, "at": "q = (0, 0, 1/7)", "equivalent_wavevectors": 2, "frequency_cm-1": 38, "speed_km_per_s": 5.2, "lifetime_ps": 12, "percent_of_heat": 2.4}, {"branch": 3, "at": "q = (1/9, 1/7, 0)", "equivalent_wavevectors": 4, "frequency_cm-1": 44, "speed_km_per_s": 4.9, "lifetime_ps": 6.9, "percent_of_heat": 2.1}, {"branch": 3, "at": "q = (1/9, 0, −1/7)", "equivalent_wavevectors": 2, "frequency_cm-1": 30, "speed_km_per_s": 4.7, "lifetime_ps": 14, "percent_of_heat": 2.0}, {"branch": 2, "at": "q = (0, 1/7, 0)", "equivalent_wavevectors": 2, "frequency_cm-1": 20, "speed_km_per_s": 3.0, "lifetime_ps": 29, "percent_of_heat": 1.9}, {"branch": 3, "at": "q = (1/9, 1/7, −1/7)", "equivalent_wavevectors": 4, "frequency_cm-1": 48, "speed_km_per_s": 5.0, "lifetime_ps": 6.3, "percent_of_heat": 1.9}, {"branch": 2, "at": "q = (0, 0, 1/7)", "equivalent_wavevectors": 2, "frequency_cm-1": 19, "speed_km_per_s": 2.7, "lifetime_ps": 36, "percent_of_heat": 1.9}], "heat_capacity_weighted_anharmonic_linewidth_percent_of_frequency": 4.5, "cubic_forces_at_classical_thermal_displacements_percent_of_harmonic": 22, "four_phonon_percent_of_heat_carrying_phonons_scattering": 14, "tunnelling_percent_of_conductivity": 21}, "ground_state": {"method": "r²SCAN", "program": "dft", "energy_above_hull_meV_per_atom": 0, "magnetic_order": "none"}, "notes_on_the_results": {"notes": ["The direction of the lowest principal value lies 16° from a.", "The conductivity would be 13% higher without four-phonon scattering, and unchanged in the relaxation-time approximation.", "Our own correction for the longest sound waves, which phono3py's mesh samples poorly, gives 11% of the conductivity.", "The grains' walls are taken to scatter every phonon. The conductivity in grains includes 0.41 W/(m K) of tunnelling, which was calculated again with the walls' scattering added to the modes' widths. The values by axis within one grain include tunnelling.", "Tunnelling isn't calculated again for the mean values without four-phonon scattering and with one isotope of each element, but is held at 0.41 W/(m K).", "By the fitted force constants, the lowest optical mode at Γ is 76 cm⁻¹, moving the atoms mostly along a, with 83% of its kinetic energy on La and 15% on O (11% on O3); and the lowest mode of the waves that double the cell, at q = (1/2, 0, 1/2), is 47 cm⁻¹, with 62% of its kinetic energy on La, 21% on As and 17% on O. A mode can be low because its atoms are heavy, so these shares needn't show which atom is held most loosely.", "At 600 K its phonons are strongly damped. Heat then also shifts their frequencies, which is left out, and can change the value by a third or more.", "A separate calculation of its harmonic spectrum, by frozen waves, found no imaginary mode at its own wavevectors."]}, "run_times": {"this_property": ["Drawing of randomly displaced supercells: 1 s on 4 vCPUs (AMD EPYC).", "r²SCAN single point, 62 runs: from 8 s (100 atoms, 2 k-points) to 31 s (100 atoms, 4 k-points) on 16 vCPUs, summing to 18 min.", "r²SCAN single point, 12 runs: from 14 s to 32 s (both of those: 60 atoms, 4 k-points) on 4 vCPUs (Intel Xeon), summing to 4.5 min.", "r²SCAN DFPT permittivity and Born charges with their ground state (20 atoms, 36 k-points, further k-points of its own for the field's response): 47 s on 16 vCPUs (Intel Xeon).", "phono3py and FourPhonon, phonon Boltzmann transport with three-phonon scattering and randomly sampled four-phonon processes, after a fit of force constants to given forces (20 atoms, 441 three-phonon q-points): 6.7 min on 16 vCPUs (Intel Xeon).", "Together these used 7.0 vCPU-hours."]}}